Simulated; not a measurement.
{"material": "amorphous SiO₂/largely crystalline HfO₂ with an oxide layer of Ge, at 10.9×10¹⁴ cations/cm²", "family": "thinner and thicker dipole layers between amorphous silica and largely crystalline hafnia", "design": {"dopant": "Ge", "codopant": null, "share": 50, "cations": 12}, "added_cations_1e14_per_cm2": {"Ge": 10.88}, "method": "Learned potentials made this structure. NEP89 quenched the two films, and PET-MAD relaxed them, and then, with every mass set to 25 u, melted the middle of the stack at 5000 K, held it at 3200 K for 4.5 ps, cooled it to 1400 K in 9 ps and then to 100 K, and relaxed it. r²SCAN at 500 eV (PAW, Γ point, dipole correction) then relaxed it for up to 12 steps, towards 0.12 eV/Å. Atoms tagged 0 stayed where the potentials put them, and those tagged 2 moved as one body. The undoped stacks' and crystalline oxides' values were calculated beforehand in the DFT code, with the same PAW files. A threshold shift is the vacuum step of a blank, which is the same stack with a layer of HfO₂, less this stack's. The blank's layer has as many cations as this one. What HSE06 adds to the blank is taken from a blank with eight. No cell was tested for whether bonds still join the silica to the hafnia.", "check_against_measurements": "At this dose the method failed its check. With La, Al and Y, mean shifts from the blank were 0.37 V off, where predicting no shift gives 0.29, though the three came out in the measured order. From the stack with no layer, which wasn't the check's zero, they were 0.20 V off. The measured values were interpolated or scaled from other doses, and the other elements and quantities are unchecked at this one. No measured shift was compared for Ge.", "limits": "There is no silicon channel, gate metal or fixed charge, and the layer was put at the interface by hand. The potentials have no explicit long-range electrostatics. PET-MAD's energies favour large dipoles more than r²SCAN's do, so it probably exaggerates differences between layers. The slab's free faces can set its gap. The melt's height is fixed by an assumed volume for each oxide, which the added thickness mostly repeats.", "note": "This is one small glass. Its step scatters from glass to glass by 0.6 to 1.2 V, depending on the layer, so only the mean of many is a prediction. A state's shares are as the DFT code divides it among the atoms, and another division would give other shares.", "zero_of_the_shifts": "The blank only adds HfO₂ to HfO₂, which should shift nothing, yet its vacuum step lies 0.41 ± 0.05 V from that of the stack with no layer, for an unknown cause. So the zero of these shifts is unsure by about that much, and those from the blank were mostly more negative than the measured ones. This layer's mean shift is negative from the blank and positive from the stack with no layer, so the calculation doesn't show which way it moves a threshold.", "threshold_shift_of_all_cells_V": {"mean": -0.323, "standard_error": 0.074, "cells": 127, "mean_from_the_stack_with_no_layer": 0.088}, "r2SCAN": {"vacuum_step_hafnia_less_silica_eV": -1.23, "slab_gap_eV": 3.296, "highest_filled_state_shares": {"Si": 0.0, "O": 0.96, "Hf": 0.04, "Ge": 0.0}, "lowest_empty_state_shares": {"Si": 0.02, "O": 0.61, "Hf": 0.07, "Ge": 0.31}, "threshold_shift_V": -0.7, "largest_force_left_eV_per_angstrom": 0.057, "dopants": {"Ge": {"effective_coordination_number": 4.03, "oxygen_bond_angstrom": 1.763, "share_of_its_oxygens_on_Si": 0.27, "share_of_its_oxygens_on_Hf": 0.43}}, "Si_O_Si_bridges": 42, "oxygens_on_one_Si": 12, "O_O_bonds": 0}, "structure_from_the_learned_potentials": {"cell_angstrom": [10.5, 10.5, 31.0], "elements": "Si Si O O Si O O Si O Si Si Si O O O O Si Si O O O O Si O O O O O Si O Si O O O O O Si O Si O Si O O O O O O O O O Si O Si Si Si Si O Si O O O O O Si Si O O O O O O Si O Hf O Hf O O O O O O O O O Hf O Hf Hf O O O O O O Hf Hf O Hf Hf O O O O O O Hf Hf O Hf Hf Hf O O Hf O Hf O O Hf O Hf O O Hf Hf O Hf O O O O O O Hf O O O O Hf O Hf O O Ge O O Ge O O O O O O O O O Ge O Ge O Ge O O Ge O Ge Ge O O Ge O Ge O Ge O Ge O O O", "tags": "011000010001101000101101010110100101011010111000000101110001111011010101222121111121211212211212111121122221112122212222222212112221112211221111111111111111111111111111111111111111", "positions_angstrom": [[4.136, 7.156, 6.569], [8.083, 0.457, 11.645], [4.51, 1.148, 13.631], [8.192, 3.64, 8.888], [0.783, 10.255, 6.221], [3.46, 0.611, 9.254], [5.888, 6.121, 8.788], [4.84, 5.373, 14.38], [10.328, 5.417, 8.166], [1.398, 2.364, 6.715], [1.23, 7.497, 6.14], [5.76, 7.28, 12.044], [2.522, 4.829, 16.78], [1.045, 3.868, 6.291], [3.342, 5.028, 11.034], [9.166, 0.664, 9.086], [3.33, 0.616, 7.646], [4.938, 7.411, 9.185], [5.54, 6.033, 13.068], [4.761, 0.127, 7.107], [7.486, 1.726, 10.807], [7.579, 4.011, 17.731], [5.347, 4.935, 7.766], [9.689, 7.418, 12.011], [4.253, 4.158, 8.675], [6.111, 10.29, 15.449], [7.31, 9.97, 7.322], [1.468, 6.624, 9.968], [8.61, 7.902, 10.905], [4.71, 5.647, 6.45], [9.932, 3.781, 11.627], [0.608, 2.029, 8.096], [0.932, 1.259, 5.586], [1.196, 0.795, 10.352], [3.703, 7.352, 8.128], [4.392, 3.853, 13.963], [5.804, 9.42, 7.391], [3.367, 2.54, 10.805], [2.225, 5.946, 15.672], [8.168, 1.87, 6.941], [0.019, 1.514, 9.504], [9.794, 10.191, 6.818], [9.566, 0.86, 12.18], [8.236, 9.491, 10.937], [1.829, 6.836, 12.482], [0.265, 6.257, 5.697], [1.03, 7.616, 7.77], [5.348, 8.243, 6.323], [2.071, 10.156, 7.24], [5.714, 8.797, 8.894], [7.937, 3.423, 7.314], [8.372, 4.221, 11.39], [8.584, 0.428, 7.565], [2.789, 1.016, 10.621], [4.222, 3.838, 10.29], [1.912, 5.767, 11.253], [6.418, 3.913, 7.137], [10.377, 4.962, 6.604], [2.784, 7.264, 5.713], [4.691, 7.361, 10.798], [9.382, 7.474, 9.52], [5.853, 3.73, 10.583], [10.059, 3.278, 13.155], [0.256, 6.779, 8.935], [7.445, 3.325, 10.373], [1.02, 5.28, 14.774], [2.973, 2.084, 7.016], [7.218, 7.167, 11.307], [0.846, 8.879, 5.37], [0.663, 4.788, 11.482], [8.918, 4.305, 6.359], [0.533, 7.74, 12.838], [3.522, 0.341, 25.566], [10.142, 7.338, 24.102], [6.008, 2.089, 23.802], [8.904, 5.429, 21.519], [6.006, 5.588, 23.809], [3.105, 9.03, 20.522], [4.249, 3.663, 18.395], [8.503, 1.651, 16.683], [4.285, 6.944, 17.371], [3.894, 1.887, 16.153], [0.757, 9.087, 23.81], [9.426, 5.59, 19.456], [0.754, 5.589, 23.816], [10.478, 7.274, 18.496], [7.768, 8.2, 14.553], [2.229, 2.089, 25.194], [7.148, 8.387, 18.91], [8.771, 3.837, 25.571], [8.731, 2.094, 23.607], [0.215, 0.937, 19.256], [9.864, 0.347, 21.874], [3.484, 2.096, 23.61], [4.998, 7.156, 21.972], [10.142, 3.838, 24.099], [3.544, 2.113, 21.408], [5.216, 8.533, 19.404], [0.323, 1.494, 17.2], [0.121, 2.079, 21.016], [6.007, 9.088, 23.807], [4.396, 5.866, 19.719], [10.114, 3.911, 21.988], [3.483, 9.086, 23.613], [3.52, 3.838, 25.569], [8.729, 5.588, 23.614], [2.228, 5.587, 25.199], [4.93, 9.106, 21.323], [7.081, 9.17, 20.972], [8.972, 9.106, 21.498], [2.228, 9.087, 25.197], [2.107, 0.028, 19.392], [8.771, 0.341, 25.561], [8.769, 7.338, 25.572], [7.477, 9.087, 25.195], [9.716, 7.252, 21.938], [10.145, 0.339, 24.094], [6.329, 3.837, 25.62], [3.479, 5.588, 23.612], [7.479, 2.089, 25.191], [3.519, 7.338, 25.567], [4.895, 0.339, 24.096], [6.332, 0.34, 25.62], [1.079, 3.837, 25.626], [3.268, 7.632, 18.923], [7.477, 5.587, 25.197], [7.668, 9.716, 17.589], [2.136, 4.134, 18.616], [1.082, 0.339, 25.62], [1.079, 7.34, 25.63], [6.329, 7.339, 25.623], [8.91, 2.868, 20.053], [4.773, 0.502, 21.972], [1.686, 6.103, 18.999], [4.891, 3.838, 24.095], [8.731, 9.084, 23.612], [4.691, 3.911, 21.822], [0.112, 3.586, 18.024], [0.757, 2.09, 23.807], [4.892, 7.336, 24.096], [1.964, 3.279, 20.499], [5.431, 5.466, 17.724], [6.982, 5.401, 21.084], [1.24, 8.659, 18.987], [6.678, 9.48, 13.998], [6.556, 2.479, 15.226], [0.903, 9.292, 12.605], [2.348, 9.152, 16.277], [3.494, 6.225, 14.715], [3.287, 9.479, 17.736], [0.486, 2.53, 15.584], [5.735, 5.178, 15.741], [9.617, 10.159, 14.758], [3.943, 1.179, 19.559], [8.882, 4.373, 15.361], [3.049, 9.385, 14.688], [2.205, 1.91, 17.994], [6.977, 0.559, 16.775], [9.112, 8.302, 19.613], [3.054, 0.197, 13.488], [6.946, 6.581, 18.275], [4.208, 1.942, 17.907], [0.105, 7.594, 14.388], [1.545, 1.102, 13.688], [0.106, 0.16, 13.366], [10.154, 2.747, 10.432], [9.05, 3.987, 18.768], [5.226, 5.519, 21.241], [1.824, 7.41, 16.441], [5.562, 8.62, 12.97], [4.829, 2.392, 14.784], [1.004, 10.228, 16.638], [10.474, 3.91, 14.71], [7.196, 0.289, 12.984], [7.819, 3.258, 16.128], [1.921, 0.905, 21.259], [9.357, 8.442, 15.248], [3.229, 10.464, 11.765], [9.524, 7.764, 16.84], [5.934, 1.428, 17.854]]}, "structure_after_r2SCAN": {"cell_angstrom": [10.5, 10.5, 31.0], "elements": "Si Si O O Si O O Si O Si Si Si O O O O Si Si O O O O Si O O O O O Si O Si O O O O O Si O Si O Si O O O O O O O O O Si O Si Si Si Si O Si O O O O O Si Si O O O O O O Si O Hf O Hf O O O O O O O O O Hf O Hf Hf O O O O O O Hf Hf O Hf Hf O O O O O O Hf Hf O Hf Hf Hf O O Hf O Hf O O Hf O Hf O O Hf Hf O Hf O O O O O O Hf O O O O Hf O Hf O O Ge O O Ge O O O O O O O O O Ge O Ge O Ge O O Ge O Ge Ge O O Ge O Ge O Ge O Ge O O O", "tags": "011000010001101000101101010110100101011010111000000101110001111011010101222121111121211212211212111121122221112122212222222212112221112211221111111111111111111111111111111111111111", "positions_angstrom": [[4.136, 7.156, 6.569], [8.097, 0.489, 11.635], [4.556, 1.248, 13.606], [8.192, 3.64, 8.888], [0.783, 10.255, 6.221], [3.46, 0.611, 9.254], [5.888, 6.121, 8.788], [4.902, 5.448, 14.388], [10.328, 5.417, 8.166], [1.398, 2.364, 6.715], [1.23, 7.497, 6.14], [5.798, 7.336, 12.043], [2.479, 4.93, 16.759], [1.045, 3.868, 6.291], [3.34, 5.044, 11.038], [9.166, 0.664, 9.086], [3.33, 0.616, 7.646], [4.938, 7.411, 9.185], [5.606, 6.098, 13.079], [4.761, 0.127, 7.107], [7.483, 1.736, 10.78], [7.644, 4.15, 17.698], [5.347, 4.935, 7.766], [9.712, 7.47, 12.033], [4.253, 4.158, 8.675], [6.158, 10.39, 15.448], [7.31, 9.97, 7.322], [1.478, 6.614, 9.95], [8.638, 7.932, 10.916], [4.71, 5.647, 6.45], [9.95, 3.794, 11.631], [0.608, 2.029, 8.096], [0.932, 1.259, 5.586], [1.198, 0.8, 10.354], [3.703, 7.352, 8.128], [4.444, 3.94, 13.959], [5.804, 9.42, 7.391], [3.357, 2.56, 10.791], [2.262, 6.045, 15.637], [8.168, 1.87, 6.941], [0.022, 1.523, 9.506], [9.794, 10.191, 6.818], [9.584, 0.919, 12.133], [8.254, 9.515, 10.95], [1.857, 6.911, 12.451], [0.265, 6.257, 5.697], [1.03, 7.616, 7.77], [5.348, 8.243, 6.323], [2.071, 10.156, 7.24], [5.714, 8.797, 8.894], [7.937, 3.423, 7.314], [8.38, 4.201, 11.4], [8.584, 0.428, 7.565], [2.792, 1.032, 10.614], [4.22, 3.854, 10.292], [1.915, 5.799, 11.26], [6.418, 3.913, 7.137], [10.377, 4.962, 6.604], [2.784, 7.264, 5.713], [4.716, 7.381, 10.805], [9.4, 7.49, 9.531], [5.852, 3.742, 10.586], [10.098, 3.29, 13.161], [0.256, 6.779, 8.935], [7.442, 3.335, 10.37], [1.085, 5.382, 14.686], [2.973, 2.084, 7.016], [7.247, 7.195, 11.302], [0.846, 8.879, 5.37], [0.642, 4.854, 11.522], [8.918, 4.305, 6.359], [0.57, 7.82, 12.826], [3.468, 0.422, 25.577], [10.088, 7.419, 24.114], [5.954, 2.17, 23.814], [8.9, 5.516, 21.533], [5.952, 5.669, 23.821], [3.162, 9.138, 20.482], [4.279, 3.783, 18.349], [8.558, 1.784, 16.667], [4.337, 7.004, 17.363], [3.946, 2.0, 16.132], [0.703, 9.168, 23.821], [9.46, 5.683, 19.478], [0.701, 5.67, 23.827], [10.516, 7.392, 18.51], [7.834, 8.303, 14.57], [2.175, 2.17, 25.206], [7.199, 8.517, 18.908], [8.717, 3.918, 25.582], [8.678, 2.175, 23.618], [0.262, 1.038, 19.229], [9.87, 0.439, 21.874], [3.43, 2.177, 23.622], [4.981, 7.245, 21.975], [10.088, 3.92, 24.11], [3.553, 2.189, 21.418], [5.268, 8.614, 19.4], [0.37, 1.591, 17.174], [0.134, 2.164, 20.997], [5.953, 9.169, 23.818], [4.442, 5.955, 19.71], [10.084, 3.981, 21.989], [3.429, 9.168, 23.625], [3.466, 3.919, 25.58], [8.675, 5.669, 23.625], [2.174, 5.668, 25.21], [4.975, 9.196, 21.314], [7.103, 9.274, 20.974], [8.978, 9.199, 21.521], [2.174, 9.168, 25.209], [2.154, 0.132, 19.378], [8.717, 0.422, 25.572], [8.715, 7.419, 25.584], [7.423, 9.168, 25.206], [9.696, 7.336, 21.957], [10.091, 0.42, 24.105], [6.276, 3.918, 25.631], [3.425, 5.669, 23.624], [7.425, 2.17, 25.202], [3.465, 7.419, 25.578], [4.841, 0.42, 24.107], [6.278, 0.421, 25.631], [1.025, 3.918, 25.637], [3.321, 7.727, 18.899], [7.423, 5.668, 25.208], [7.709, 9.862, 17.6], [2.178, 4.256, 18.612], [1.028, 0.42, 25.632], [1.025, 7.422, 25.641], [6.275, 7.42, 25.634], [8.937, 2.935, 20.001], [4.755, 0.579, 21.982], [1.725, 6.215, 18.999], [4.837, 3.919, 24.106], [8.677, 9.166, 23.623], [4.671, 4.008, 21.829], [0.162, 3.695, 18.008], [0.703, 2.171, 23.818], [4.838, 7.417, 24.108], [1.957, 3.36, 20.482], [5.519, 5.57, 17.737], [6.98, 5.477, 21.092], [1.292, 8.768, 18.941], [6.72, 9.554, 14.01], [6.627, 2.567, 15.202], [0.916, 9.371, 12.555], [2.404, 9.254, 16.254], [3.563, 6.304, 14.716], [3.351, 9.572, 17.71], [0.597, 2.65, 15.58], [5.805, 5.249, 15.742], [9.676, 10.28, 14.736], [3.99, 1.296, 19.558], [8.968, 4.478, 15.335], [3.103, 9.485, 14.664], [2.26, 1.991, 17.974], [7.027, 0.697, 16.758], [9.163, 8.425, 19.627], [3.104, 0.291, 13.472], [7.02, 6.719, 18.256], [4.24, 2.052, 17.894], [0.174, 7.715, 14.388], [1.588, 1.193, 13.63], [0.146, 0.249, 13.32], [10.206, 2.793, 10.412], [9.105, 4.091, 18.754], [5.23, 5.61, 21.254], [1.892, 7.514, 16.4], [5.621, 8.68, 12.967], [4.894, 2.479, 14.771], [1.064, 10.333, 16.601], [10.554, 3.995, 14.679], [7.232, 0.353, 12.987], [7.874, 3.389, 16.096], [1.938, 0.991, 21.246], [9.429, 8.569, 15.245], [3.271, 10.503, 11.761], [9.595, 7.914, 16.847], [5.976, 1.567, 17.83]]}, "run_times": ["melt and quench of 2 cells with the learned potential PET-MAD, 64 runs (180 atoms): 3,212 to 9,440 s each on 4 vCPUs (AMD EPYC, Intel Xeon).", "r²SCAN relaxation, 128 runs (180 atoms): 86 to 940 s each on 16 vCPUs (AMD EPYC, Intel Xeon).", "HSE06 single point, 4 runs (180 atoms): 495 to 1,134 s each on 16 vCPUs (AMD EPYC)."]}